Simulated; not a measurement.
{"formula": "Ba3P3O10Cl", "space_group": "Pca2_1", "property": "relaxed structure and ground state", "method": {"name": "r²SCAN", "program": "dft", "in_general": "The crystal is relaxed with density functional theory in a plane-wave PAW code, using r²SCAN, a meta-GGA functional, with spin. DFT starts from a learned potential's guess (PET-MAD or PET-OMat) where that lies near the starting structure, and from the starting structure too where the guess goes far. A few collinear magnetic orders are tried wherever a moment survives, and the relaxation keeps the starting symmetry unless such an order lowers it. All this is at 0 K, for perfectly ordered crystals, without zero-point energy, spin–orbit coupling, a Hubbard U or long-range dispersion forces."}, "values": {"volume_Å3_per_atom": 16.71, "density_g_per_cm3": 4.1, "formation_energy_eV_per_atom": -2.947, "cohesive_energy_eV_per_atom": 5.65, "band_gap_eV": 6.02, "least_direct_gap_eV": 6.02, "magnetic_order": "none"}, "structure": {"cell": {"a": 14.265, "b": 5.607, "c": 14.203}, "sites": [["Ba", "4a", 0.0582, 0.0126, 0], ["Ba", "4a", 0.1838, 0.5013, 0.4265], ["Ba", "4a", 0.2027, 0.9981, 0.7127], ["P", "4a", 0.0327, 0.4997, 0.6537], ["P", "4a", 0.0833, 0.5132, 0.8605], ["P", "4a", 0.1789, 0.4904, 0.1306], ["O", "4a", 0.0085, 0.5159, 0.9361], ["O", "4a", 0.0243, 0.5377, 0.7637], ["O", "4a", 0.0484, 0.2415, 0.6315], ["O", "4a", 0.0686, 0.4099, 0.1247], ["O", "4a", 0.0988, 0.6769, 0.6103], ["O", "4a", 0.1381, 0.2809, 0.8577], ["O", "4a", 0.1469, 0.731, 0.8652], ["O", "4a", 0.1864, 0.7347, 0.0854], ["O", "4a", 0.2096, 0.4855, 0.2322], ["O", "4a", 0.2219, 0.2904, 0.072], ["Cl", "4a", 0.1204, 0.9979, 0.3605]], "relaxed_in": "r²SCAN", "starting_structure": "a measured one from the Crystallography Open Database", "before_relaxation": {"space_group": "Pca2_1", "cell": {"a": 14.277, "b": 5.597, "c": 14.159}, "sites": [["Ba", "4a", 0.0577, 0.0127, 0], ["Ba", "4a", 0.1829, 0.4991, 0.4269], ["Ba", "4a", 0.2027, 0.9973, 0.7132], ["P", "4a", 0.0349, 0.5034, 0.6515], ["P", "4a", 0.0852, 0.5137, 0.8594], ["P", "4a", 0.1774, 0.4913, 0.1316], ["O", "4a", 0.0082, 0.5182, 0.9326], ["O", "4a", 0.0298, 0.5447, 0.7604], ["O", "4a", 0.0508, 0.2467, 0.6299], ["O", "4a", 0.0676, 0.4099, 0.1254], ["O", "4a", 0.098, 0.6797, 0.605], ["O", "4a", 0.1385, 0.2804, 0.8571], ["O", "4a", 0.1481, 0.7301, 0.8671], ["O", "4a", 0.1841, 0.7352, 0.0879], ["O", "4a", 0.208, 0.4827, 0.2329], ["O", "4a", 0.2205, 0.2921, 0.0728], ["Cl", "4a", 0.1205, 0.9963, 0.3612]]}}, "measured": ["Measured at an unlisted temperature: a = 14.277 Å, b = 5.597 Å and c = 14.159 Å (Yu et al., Journal of the American Chemical Society, 2013; COD 4120694). The relaxed volume is 0.4% larger. In the measured cell, the relaxed fractional coordinates put every atom within 0.10 Å of its measured place."], "notes_on_the_results": {"notes": ["Relaxed Ba₃P₃O₁₀Cl: space group Pca2_1, 68 atoms in the primitive cell, 16.71 Å³ per atom, 4.10 g/cm³", "Neighbours: Ba1 has 9 O at 2.69 to 3.24 Å and 1 Cl at 3.23 Å [1 more O at 3.82 Å]. Ba2 has 7 O at 2.73 to 3.20 Å and 2 Cl at 3.07 and 3.11 Å [2 more O at 3.77 to 3.79 Å]. Ba3 has 8 O at 2.75 to 3.15 Å and 1 Cl at 3.28 Å [1 more O at 3.70 Å]. P1, P2 and P3 have 4 O at 1.50 to 1.64 Å. O1, O5, O6, O9 and O10 have 1 P at 1.50 to 1.53 Å and 3 Ba at 2.73 to 3.24 Å. O2 has 2 P at 1.58 and 1.62 Å (142° apart). O3 has 1 P at 1.50 Å and 2 Ba at 2.80 and 2.84 Å. O4 has 2 P at 1.59 and 1.64 Å (141° apart) and 1 Ba at 2.85 Å. O7 has 1 P at 1.52 Å and 3 Ba (1 at 2.75, 1 at 2.79 and 1 at 2.87 Å). O8 has 1 P at 1.52 Å and 3 Ba (1 at 2.69, 1 at 2.82 and 1 at 3.20 Å). Cl has 4 Ba at 3.07 to 3.28 Å. The shortest Ba–P distance is 3.44 Å.", "Formation energy: −2.947 eV per atom, from bcc Ba (space group Im-3m), black P (space group Cmce; measured enthalpies usually start from red P or else from white P, which lies higher), O₂ molecules and Cl₂ molecules.", "Magnetism: no moments survive from a start with parallel spins.", "Band gap (r²SCAN): 6.02 eV, direct, at Γ."]}, "run_times": {"this_calculation": ["The learned potential PET-MAD, first guess at the structure, which DFT may not use (68 atoms): 23 s on 4 vCPUs (Intel Xeon).", "r²SCAN single point, 2 runs (68 atoms): 42 s (8 k-points, spin-polarised) and 95 s (32 k-points) on 16 vCPUs.", "r²SCAN relaxation (68 atoms, 8 k-points, 6 steps): 92 s on 16 vCPUs (Intel Xeon).", "r²SCAN single point with band energies, 2 runs (68 atoms, 8 k-points): 40 s (bands at 4 k-points) and 42 s (bands at 19 k-points) on 16 vCPUs.", "Together these used 84 vCPU-minutes."]}}